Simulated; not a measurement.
{"formula": "Ba2CaRuO6", "space_group": "Fm-3m", "property": "surface energy and work function", "of": {"face": "(1 1 1)", "terminations": ["Ba, with 3 O at 0.10 Å beneath it as cut", "Ca, with Ba at 1.20 Å beneath it as cut"]}, "method": {"name": "r²SCAN on a slab", "program": "dft", "known_error": "In our r²SCAN tests on four faces of Fe and Ni, work functions were 0.25 to 1.0 eV too low, and Fe's mean surface energy matched measurement; other magnets' are untested."}, "notes": ["The slab was started in the crystal's magnetic order, and no other was tried at the face.", "The surface stress is rough: in our test on one face of a metal, it went from 0.8 to 1.9 N/m with the mesh and the thickness.", "The moments are sizes, for each element's outermost atoms, however deep those lie. Each is within a sphere whose radius is about 0.4 of its atom's shortest bond, so a change in that bond at the face changes the value by that alone.", "The cut breaks 19.9 Ba–O (2.95 Å) and 10.0 Ca–O (2.26 Å) bonds per nm², for the two new faces together.", "The slab's two sides differ, so its energy and stress are their means, and any pair of numbers is in the order of the terminations.", "The slab is bare and stoichiometric. A learned potential (PET-OMat) chose its cut and starting positions, from which r²SCAN relaxed it, with its middle held. A reconstruction may have been missed, and no other thickness was tried.", "The remaining notes are on the crystal's structure and ground state.", "Without a U, r²SCAN can turn an insulating oxide or halide with moments into a metal.", "r²SCAN can give a metal moments that are too large, or that the real one lacks, and can choose the wrong order."], "caution": "Some of these results are doubtful; see the notes after them.", "values": {"mean_surface_energy_J_per_m2": 1.16, "work_function_eV": [4.28, 1.3], "mean_tensile_surface_stress_averaged_over_directions_N_per_m": 1.0, "outer_atoms_move_out_from_slab_middle_A": [{"Ba": -0.19}, {"Ca": -0.15}], "moment_within_spheres_of_topmost_atoms_μB": [{"Ru": 0.5}, {"Ru": 1.55}], "their_moment_within_spheres_in_the_crystal_μB": [{"Ru": 1.07}, {"Ru": 1.07}]}, "structure": {"cell": {"a": 8.343}, "sites": [["Ba", "8c", 0.25, 0.25, 0.25], ["Ca", "4a", 0, 0, 0], ["Ru", "4b", 0.5, 0.5, 0.5], ["O", "24e", 0.2707, 0, 0]], "relaxed_in": "r²SCAN", "starting_structure": "a calculated one from the Open Quantum Materials Database", "slab": {"atoms": 30, "thickness_A": 14.5, "surface_cell": {"a": 5.9, "b": 5.9, "gamma": 120.0}}}, "ground_state": {"method": "r²SCAN", "program": "dft", "energy_above_hull_meV_per_atom": 0, "magnetic_order": "ferromagnetic"}, "notes_on_the_results": {"notes": ["A work function as low as this is doubtful, and the real one is probably higher.", "Another cut of this face gives 1.11 J/m².", "The remaining notes are on the crystal's structure and ground state.", "The crystal's relaxation began in space group I4/m with 10 atoms in the primitive cell, and ended within 0.03 Å of the higher symmetry of space group Fm-3m.", "The Ru ions lie on a symmetry axis and, by a rough count from the net moment, may have their d level partly filled. Uniform strains that split it led to no clearly lower state, but no run started from a Jahn–Teller distortion that alternates from ion to ion. So r²SCAN could have missed a gap that needs such a distortion, or an order of the orbitals or charges.", "The ground state leaves out spin–orbit coupling, which is strong on Ru, and can change or remove the moments, and with them the order and any gap."]}, "run_times": {"this_property": ["The learned potential PET-OMat, first guess at the structure, which DFT may not use (10 atoms): 10 s on 4 vCPUs (AMD EPYC).", "The learned potential PET-OMat, screening and relaxations of candidate slabs, 3 runs (at most 96 atoms): from 88 s (1 face) to 3.1 min (7 faces) on 16 vCPUs (AMD EPYC), summing to 6.3 min.", "r²SCAN relaxation in a fixed cell, 4 runs (spin-polarised, cell with vacuum): from 2.5 min (40 atoms, 35 k-points, 6 steps) to 8.4 min (60 atoms, 28 k-points, 11 steps) on 16 vCPUs (Intel Xeon), summing to 19 min.", "r²SCAN single point, 8 runs (spin-polarised): from 54 s (10 atoms, 1,540 k-points) to 6.1 min (30 atoms, 100 k-points, cell with vacuum) on 16 vCPUs, summing to 24 min.", "Together these used 13 vCPU-hours.", "These runs were for 4 cuts of its faces together."]}}